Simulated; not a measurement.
{"formula": "La2PdAu3Ga4", "space_group": "P-4m2", "property": "optical response and colour of a metal", "method": {"name": "r²SCAN", "program": "dft", "known_error": "In our tests on 21 metals, its reflectance near 633 nm missed the measured one by 4 percentage points in the median, but by 19 to 28 in copper, TiN and AuAl₂, and in an earlier test by 38 in VN."}, "notes": ["The spectrum is that of independent particles, without local fields or spin–orbit coupling. The free electrons' damping isn't calculated, but taken as 0.1 eV. The transitions between bands are smeared by 0.1 eV, and their lifetimes, which would smooth peaks and dips, are left out.", "A reflectance is a flat surface's at normal incidence, and the colour is that of its mirror reflection in daylight. They and ε are means over polarisations. The film is free-standing and has that mean ε, and the sunlight is AM1.5G. The sphere is far smaller than the wavelength, and a value for a range is a mean over photon energy. The dip is the lowest clear local minimum from 390 to 750 nm, and its place is only rough.", "r²SCAN puts the filled d bands of Au too high, so any transitions from them begin too low, in a true metal by some tenths of an eV. r²SCAN misplaces the f levels of La, so the transitions from or to them are unreliable.", "The lowest plasmon is taken as the first energy at which ε₁ rises through zero with an ε₂ under 2, or under 5 if that zero is sharp. The strongest peak of energy loss can lie far higher. Over 8 eV ε₁ often grazes zero, so the plasmon can be many eV wide, and another zero could have counted. Its energy hasn't been tested against measurement."], "values": {"unscreened_plasma_energy_of_free_electrons_eV": 4.22, "least_unscreened_plasma_energy_over_polarisations_eV": 2.17, "polarisation_of_plasmon_and_onset": "across c", "lowest_plasmon_eV": 12.74, "interband_onset_eV": null, "reflectance_percent": {"450 nm": 46, "550 nm": 59, "633 nm": 59, "650 nm": 60}, "permittivity_at_633_nm": {"ε1": -5.5, "ε2": 17}, "dip_in_reflectance": {"wavelength_nm": 400, "reflectance_percent": 37}, "interband_ε2": {"0.5 eV": 97, "0.75 eV": 51, "1 eV": 39, "1.25 eV": 24, "1.5 eV": 20, "2 eV": 17, "3 eV": 7.5, "5 eV": 7.5}, "plasmonic_quality_−ε1/ε2_at_633_nm": 0.33, "colour_CIELAB": {"L*": 81, "a*": -3, "b*": 11, "C*": 12}, "sunlight_absorbed_by_an_opaque_piece_percent": 37, "daylight_through_a_10_nm_film_percent": 31, "width_of_hyperbolic_range_eV": 0.0, "absorption_of_a_small_sphere_in_water_um2_per_um3": {"400 to 700 nm": 24, "700 to 1350 nm": 5.2}, "mean_interband_ε2_from_800_to_2500_nm": 42}, "structure": {"cell": {"a": 4.444, "c": 10.389}, "sites": [["La", "2g", 0, 0.5, 0.2506], ["Pd", "1a", 0, 0, 0], ["Au", "1b", 0.5, 0.5, 0], ["Au", "2g", 0, 0.5, 0.6322], ["Ga", "1c", 0.5, 0.5, 0.5], ["Ga", "1d", 0, 0, 0.5], ["Ga", "2g", 0, 0.5, 0.8768]], "relaxed_in": "r²SCAN", "starting_structure": "a calculated one from the Alexandria database"}, "ground_state": {"method": "r²SCAN", "program": "dft", "energy_above_hull_meV_per_atom": 1, "magnetic_order": "none"}, "notes_on_the_results": {"notes": ["The free electrons' plasma energy is 4.22 eV (4.9 across c and 2.2 along c). The plasmon is given for light polarised across c, where the crystal conducts best. That polarisation's ε₁ first rises through zero at 3.07 eV, but with an ε₂ of 7.3 that is too damped to count as a plasmon. The lowest zero that is sharp, or has little loss, is the plasmon at 12.74 eV.", "For light polarised across c, the ε₂ of the transitions between bands is already over 1 at 0.3 eV, the lowest energy that is looked at, so no onset is given. A clear window, in which it stays under 1 just above the plasmon, is looked for only where the plasmon lies under 5 eV.", "Between 0.5 and 5 eV, a small sphere of it in water absorbs with its most prominent peak at 2.92 eV, where its cross-section for each volume is 37 μm² per μm³ and ε is −2.0 + 7.0i for the polarisation that absorbs most. By 5 eV that cross-section has risen further, to 66. The sphere's plasmon needs ε₁ near −3.5 and a small ε₂.", "From 2.59 eV to 3.07 eV, ε₁ is negative for one polarisation and positive for another, and that is the widest of several such stretches. But to count as hyperbolic it has to be larger in size than ε₂ in both, and no such range is 0.05 eV wide. Within that stretch it comes nearest at 2.96 eV, where ε is −1.6 + 6.9i across c and 2.0 + 9.1i along c."]}, "run_times": {"this_property": ["r²SCAN single point with independent-particle optics (10 atoms, 294 k-points, 147-point k-mesh for the optics, 166 bands, k·p interpolation between the k-points): 1.7 min on 4 vCPUs (AMD EPYC)."]}}